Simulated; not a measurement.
{"formula": "C18H20Cl6N2O2Pt", "space_group": "P-1", "property": "relaxed structure and formation energy", "method": {"name": "r²SCAN+rVV10", "program": "dft", "known_error": "On molecular and organic crystals with hydrogen in our tests, none with a Hubbard U, it put 14 formation energies 0.1 eV per atom below their measured enthalpies, and made volumes 5% too small, on average. Its competing phases and elements may have used any of our builds. Put on one zero, their energies agreed within 0.13 meV per atom in nine of ten, but about one magnetic run in fifty ended in another state."}, "notes": ["The values with spin–orbit coupling rest on a further run, with no atom moved. All the others leave it out.", "The hull is built from a list of measured and predicted phases of these elements, in the same method. Most of those were relaxed by a learned potential and then loosely by DFT, which in a few left the potential's cell as it was.", "In our tests the cohesive energies of 22 transition metals missed by 0.4 eV per atom on average, and a compound carries its elements' errors in proportion.", "The formation energy leaves out zero-point energy, which matters with so much hydrogen, and in our tests those of compounds rich in N–H bonds lay 0.06 to 0.19 eV per atom below their measured enthalpies.", "The cohesive energy is relative to free atoms, and not to free molecules.", "An organic compound can lie far above the hull and still keep, since its bonds change only over high barriers.", "The groups are judged by their atoms' distances, and leave out bonds to metals.", "A label such as H1 counts that element's sites, in the structure's order.", "The formation energy is relative to N₂ molecules, H₂ molecules, fcc Pt, graphite, O₂ molecules and Cl₂ molecules.", "Our list of phases has no other structure of this formula, so none was compared.", "In a crystal of molecules, the gap in r²SCAN+rVV10 was typically 35 to 45% narrower than by G₀W₀ in our tests.", "With spin–orbit coupling a gap in r²SCAN+rVV10 is usually too narrow, so it needn't be nearer the real one than the gap without."], "structure": {"cell": {"a": 7.037, "b": 7.994, "c": 10.629, "alpha": 80.38, "beta": 68.76, "gamma": 79.21}, "sites": [["N", "2i", 0.359, 0.4954, 0.2812], ["H", "2i", 0.1129, 0.4251, 0.7426], ["H", "2i", 0.1317, 0.1973, 0.6034], ["H", "2i", 0.1689, 0.7187, 0.7529], ["H", "2i", 0.2227, 0.1048, 0.3714], ["H", "2i", 0.3159, 0.9043, 0.5429], ["H", "2i", 0.2998, 0.3008, 0.9555], ["H", "2i", 0.3767, 0.3072, 0.1668], ["H", "2i", 0.4078, 0.8013, 0.3168], ["H", "2i", 0.4313, 0.573, 0.1922], ["H", "2i", 0.486, 0.8009, 0.0542], ["Pt", "1a", 0, 0, 0], ["C", "2i", 0.1753, 0.5085, 0.6505], ["C", "2i", 0.1956, 0.2812, 0.5115], ["C", "2i", 0.207, 0.6713, 0.6558], ["C", "2i", 0.2248, 0.4468, 0.524], ["C", "2i", 0.247, 0.2292, 0.3851], ["C", "2i", 0.2894, 0.7776, 0.5354], ["C", "2i", 0.3081, 0.5561, 0.4039], ["C", "2i", 0.3312, 0.3403, 0.2695], ["C", "2i", 0.34, 0.722, 0.4101], ["O", "2i", 0.4386, 0.3143, 0.9473], ["Cl", "2i", 0.0467, 0.7012, 0.0147], ["Cl", "2i", 0.1802, 0.9851, 0.1486], ["Cl", "2i", 0.3055, 1.0048, 0.8146]], "relaxed_in": "r²SCAN+rVV10", "before_relaxation": {"source": "a measured one from the Crystallography Open Database", "space_group": "P-1", "cell": {"a": 7.26, "b": 8.082, "c": 10.637, "alpha": 78.77, "beta": 70.18, "gamma": 79.72}, "sites": [["N", "2i", 0.358, 0.5064, 0.2816], ["H", "2i", 0.1208, 0.422, 0.7291], ["H", "2i", 0.1412, 0.2032, 0.579], ["H", "2i", 0.1771, 0.6874, 0.7441], ["H", "2i", 0.2287, 0.1333, 0.3652], ["H", "2i", 0.3068, 0.8769, 0.5501], ["H", "2i", 0.3356, 0.2911, 0.9638], ["H", "2i", 0.3684, 0.3243, 0.1791], ["H", "2i", 0.3963, 0.7966, 0.3385], ["H", "2i", 0.4111, 0.5766, 0.2087], ["H", "2i", 0.4706, 0.7927, 0.0492], ["Pt", "1a", 0, 0, 0], ["C", "2i", 0.1775, 0.496, 0.6491], ["C", "2i", 0.1981, 0.2823, 0.5027], ["C", "2i", 0.2092, 0.6535, 0.6578], ["C", "2i", 0.2288, 0.4413, 0.5208], ["C", "2i", 0.2494, 0.2413, 0.3771], ["C", "2i", 0.2884, 0.7666, 0.5417], ["C", "2i", 0.3072, 0.559, 0.4048], ["C", "2i", 0.3309, 0.3548, 0.2671], ["C", "2i", 0.3394, 0.7203, 0.4168], ["O", "2i", 0.4547, 0.2995, 0.9503], ["Cl", "2i", 0.0301, 0.7069, 0.0159], ["Cl", "2i", 0.1475, 0.972, 0.1659], ["Cl", "2i", 0.3056, 0.9991, 0.8341]]}}, "values": {"formation_energy_eV_per_atom": -0.305, "energy_above_hull_meV_per_atom": 150, "cohesive_energy_eV_per_atom": 4.69, "band_gap_eV": 2.44, "gap_is_direct": false, "least_direct_gap_eV": 2.46, "density_g_per_cm3": 2.15, "volume_Å3_per_atom": 11.11, "magnetic_order": "none", "formation_energy_with_spin_orbit_eV_per_atom": -0.306, "band_gap_with_spin_orbit_eV": 2.28, "least_direct_gap_with_spin_orbit_eV": 2.33, "covalent_groups_of_non_metals_per_formula_unit": {"C9H8N": 2, "H2O": 2}, "dimensions_of_bonding": 0, "is_polar": false, "nearest_neighbours_Å": {"H–O": 0.97, "N–H": 1.05, "H–C": 1.08, "N–C": 1.32, "C–C": 1.37, "Pt–Cl": 2.33}, "neighbours": {"N": "1 H at 1.05 Å and 2 C at 1.32 and 1.37 Å (C–N–C 123°)", "H1, H2, H3, H4, H5, H7 and H8": "1 C at 1.08 to 1.09 Å", "H6 and H10": "1 O at 0.97 Å, facing 1 Cl at 2.34 to 2.36 Å (O–H···Cl 148 to 173°)", "H9": "1 N at 1.05 Å, facing 1 O at 1.65 Å (N–H···O 176°)", "Pt": "6 Cl (4 at 2.33 and 2 at 2.34 Å) [PtCl₆ octahedron]", "C1, C2, C3, C5, C6 and C9": "1 H at 1.08 to 1.09 Å and 2 C at 1.37 to 1.41 Å (C–C–C 119 to 121°)", "C4": "3 C (2 at 1.41 and 1 at 1.42 Å)", "C7": "1 N at 1.37 Å and 2 C at 1.40 and 1.42 Å", "C8": "1 H at 1.08 Å, 1 N at 1.32 Å and 1 C at 1.40 Å (N–C–C 120°)", "O": "2 H at 0.97 Å (106° apart)", "Cl1, Cl2 and Cl3": "1 Pt at 2.33 to 2.34 Å"}, "lowest_mixture_of_other_formulas": [{"formula": "C", "share_of_atoms": 0.337}, {"formula": "(H3O)Cl", "space_group": "R3m", "share_of_atoms": 0.204, "formation_energy_eV_per_atom": -0.969, "structure_is_from": "the Materials Project"}, {"formula": "(NH4)2PtCl6", "space_group": "P2_1/c", "share_of_atoms": 0.173, "formation_energy_eV_per_atom": -0.754, "structure_is_by_analogy": true}, {"formula": "CH4", "space_group": "I-43m", "share_of_atoms": 0.153, "formation_energy_eV_per_atom": -0.258, "structure_is_from": "the Materials Project"}, {"formula": "NH4Cl", "space_group": "P-43m", "share_of_atoms": 0.122, "formation_energy_eV_per_atom": -0.706, "structure_is_from": "the Materials Project"}, {"formula": "Pt", "share_of_atoms": 0.01}], "energy_above_that_mixture_meV_per_atom": 150}, "measured": ["Measured at 200 K: a = 7.260 Å, b = 8.082 Å, c = 10.637 Å, α = 78.77°, β = 70.18° and γ = 79.72° (Zeitschrift für Kristallographie - New Crystal Structures 227, 31, 2012; COD 8103285). The relaxed volume is 4.8% smaller. In the measured cell, the relaxed fractional coordinates put every atom within 0.30 Å of its measured place."], "notes_on_the_results": {"notes": ["DFT reaches this structure both by itself and after a learned potential has taken the relaxation's first steps. No distortion of lower symmetry was looked for, except any that an order of spins or orbitals brings, so the crystal may be unstable against one.", "The strongest bonds, judged by their lengths, form separate C₉H₈N, PtCl₆ and H₂O groups, and the shortest contact between those is H–O at 1.65 Å. Between atoms other than H it is N–O at 2.70 Å.", "No moments survive from a start with parallel spins.", "The band gap is indirect, from the zone-boundary point k = (0.5, 0, 0.5) to the zone-boundary point k = (0, 0, 0.5). The least direct gap lies at Γ. Here k is in the reciprocal axes of the conventional cell."]}, "run_times": {"relaxation_and_ground_state": ["The learned potential PET-MAD, first guess at the structure, which DFT may not use (49 atoms): 43 s on 4 vCPUs (AMD EPYC).", "r²SCAN+rVV10 single point, 3 runs (49 atoms): from 7 s (12 k-points) to 12 s (18 k-points, spin-polarised) on 16 vCPUs (AMD EPYC), summing to 31 s.", "r²SCAN+rVV10 relaxation, 4 runs (49 atoms): from 8 s (18 k-points, 2 steps) to 38 s (18 k-points, 14 steps) on 16 vCPUs, summing to 91 s.", "r²SCAN+rVV10 single point with band energies, 2 runs (49 atoms, 18 k-points): 11 s (bands at 38 k-points) and 45 s (bands at 82 k-points) on 16 vCPUs.", "r²SCAN+rVV10+SOC single point with band energies, 2 runs (49 atoms, 12 k-points): 20 s (bands at 11 k-points) and 25 s (with a search for the band edges over many further k-points) on 16 vCPUs.", "Together these used 62 vCPU-minutes."]}}